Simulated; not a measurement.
{"formula": "RbKPb2Bi2", "space_group": "Imm2", "property": "electric field gradients and quadrupole couplings", "method": {"name": "r²SCAN+rVV10", "program": "dft", "known_error": "In our tests on 74 crystals, 83 quadrupole couplings of various elements lay typically 10% from the measured ones, and within 25% four times in five, though small ones can be far off."}, "notes": ["The gradients are for atoms at rest. Vzz is the tensor's principal value of largest size. A coupling is the size of eQVzz/h, for the isotope's tabulated quadrupole moment Q (Stone, IAEA, INDC(NDS)-0833, 2021, and for Bi arXiv:2503.19488). The gradients are calculated with harder PAW data than usual, which can change the gradients at elements other than Bi by about a tenth.", "Spin–orbit coupling is left out, which can move the gradients at and beside Pb and Bi. In our tests it moved some heavy elements' by next to nothing, and Bi's in Bi₂Se₃ by over half."], "caution": "Some of these results are doubtful; see the notes after them.", "structure": {"cell": {"a": 6.673, "b": 6.765, "c": 9.727}, "sites": [["Rb", "2a", 0, 0, 0], ["K", "2b", 0, 0.5, 0.2482], ["Pb", "4c", 0.2585, 0, 0.3654], ["Bi", "4d", 0, 0.2627, 0.6376]], "relaxed_in": "r²SCAN+rVV10", "starting_structure": "a calculated one, made by putting other elements into a structure from the Materials Project or the Crystallography Open Database and relaxing it with the learned potential PET-OMat"}, "values": {"sites": {"Rb": {"Vzz_1e21_V_per_m2": -0.61, "asymmetry": 0.63, "isotope": "87Rb", "quadrupole_coupling_size_MHz": 1.97, "highest_NQR_line_MHz": 1.05}, "K": {"Vzz_1e21_V_per_m2": 0.42, "asymmetry": 0.52, "isotope": "39K", "quadrupole_coupling_size_MHz": 0.609, "highest_NQR_line_MHz": 0.318}, "Pb": {"Vzz_1e21_V_per_m2": -31.3, "asymmetry": 0.55}, "Bi": {"Vzz_1e21_V_per_m2": 55.4, "asymmetry": 0.47, "Vzz_axis": "at 50° to its shortest bond (to Pb)", "isotope": "209Bi", "quadrupole_coupling_size_MHz": 566, "highest_NQR_line_MHz": 92.6}}}, "ground_state": {"method": "r²SCAN+rVV10", "program": "dft", "energy_above_hull_meV_per_atom": 8, "magnetic_order": "none"}, "notes_on_the_results": {"notes": ["By Löwdin's projections, Bi's p orbital along the axis of Vzz holds 0.95 electrons, and the two across it 1.27 each on average. These counts move charge from anions to cations, so they compare only between sites with like neighbours, and to about 0.03 electron. In our tests such counts followed large changes of a gradient, but not always those of about 10%.", "At Rb, K and Pb, a coarser mesh of k-points may change the gradient by up to a quarter, or by 0.04 × 10²¹ V/m² where it is small."]}, "run_times": {"this_property": ["r²SCAN+rVV10 single point with electric field gradients, 2 runs (6 atoms, 800 eV cutoff): 33 s (10×10×10 k-mesh) and 1.8 min (12×12×12 k-mesh) on 16 vCPUs.", "r²SCAN+rVV10 single point (6 atoms, 432 k-points): 56 s on 4 vCPUs (Intel Xeon).", "Together these used 42 vCPU-minutes."]}}